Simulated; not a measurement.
{"formula": "NbFeCoIn", "space_group": "F-43m", "property": "altermagnetism and spin splitting", "method": {"name": "r²SCAN", "program": "dft", "known_error": "Its classing of a given order agreed with a second analysis for all 137 antiferromagnets in our tests, so it is as sure as the calculated order and structure."}, "notes": ["The remaining notes are on the crystal's structure and ground state.", "r²SCAN puts the magnetic metals Cr, Fe and Co too low in energy beside many of their compounds, so one that has been made can seem unstable, most of all where that element is among its competing phases.", "r²SCAN can give a metal moments that are too large, or that the real one lacks, and can choose the wrong order."], "caution": "The crystal's structure or ground state is in some doubt; see the notes after the results.", "structure": {"cell": {"a": 6.192}, "sites": [["Nb", "4a", 0, 0, 0], ["Fe", "4c", 0.25, 0.25, 0.25], ["Co", "4d", 0.75, 0.75, 0.75], ["In", "4b", 0.5, 0.5, 0.5]], "relaxed_in": "r²SCAN", "starting_structure": "a calculated one from the Open Quantum Materials Database"}, "values": {"is_altermagnet": false, "largest_spin_moment_within_a_sphere_μB": 2.15}, "ground_state": {"method": "r²SCAN", "program": "dft", "energy_above_hull_meV_per_atom": 128, "magnetic_order": "antiferromagnetic"}, "notes_on_the_results": {"notes": ["In the calculated order, spins are opposed in 1/3 of the Co–Fe pairs at 3.10 Å and in 2/3 of the Co–Co pairs at 4.38 Å. The real crystal's pattern can be another.", "It isn't an altermagnet, since a translation takes one spin's atoms to the other's, which makes the two spins' bands the same at every k-point. None of the orders that were searched is one.", "The remaining notes are on the crystal's structure and ground state.", "In its magnetic order, a distortion strains the crystal by up to 2.0%, which is averaged out in the structure that is given."]}}